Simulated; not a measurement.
{"formula": "HfVO4", "space_group": "P2/c", "property": "Bader charges", "method": {"name": "r²SCAN+U (U = 1 eV on V), with Bader's analysis of the density", "program": "our DFT code", "known_error": "In our tests on over 100 crystals, our DFT code's and VASP's mean charges of an element differed by 0.01 e in the median, and by about 0.3 e at most, in perchlorates, where our DFT code's match a calculation with all the electrons."}, "notes": ["Sites are numbered by element in the order of the structure's list, and are given only where an element's atoms differ by 0.05 e or more.", "A Bader charge is not an oxidation state: in a salt it's usually smaller, and in an alloy it also counts how the atoms share the space.", "Our own script averages the atoms' charges, and gives any maximum of the density on a bond between two like atoms of a non-metal or metalloid to those atoms.", "The values leave out spin–orbit coupling.", "The remaining notes are on the crystal's structure and ground state.", "r²SCAN+U can choose the wrong magnetic order, or give one to a crystal that really has none.", "A U can give moments to a compound with one d electron that really has none, as it does the metal SrVO₃, and VO₂, whose ions really pair."], "values": {"mean_charges_e": {"Hf": 2.76, "V": 2.21, "O": -1.24}, "charges_of_unlike_sites_e": {"O1": -1.21, "O2": -1.27}, "mean_basin_volumes_Å3": {"Hf": 9.6, "V": 7.1, "O": 11.2}}, "structure": {"cell": {"a": 4.852, "b": 5.116, "c": 5.002, "beta": 96.78}, "sites": [["Hf", "2e", 0, 0.2389, 0.25], ["V", "2f", 0.5, 0.6985, 0.25], ["O", "4g", 0.2365, 0.0789, 0.5948], ["O", "4g", 0.2527, 0.4359, 0.9822]], "relaxed_in": "r²SCAN+U (U = 1 eV on V)", "starting_structure": "a calculated one from the Alexandria database"}, "ground_state": {"method": "r²SCAN+U", "program": "our DFT code", "energy_above_hull_meV_per_atom": 10, "magnetic_order": "antiferromagnetic"}, "run_times": {"this_property": ["Our DFT code, r²SCAN+U single point with Bader charges (24 atoms, 160 k-points, spin-polarised): 38 s on 16 vCPUs (AMD EPYC)."]}}